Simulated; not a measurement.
{"property": "adsorption energy beyond DFT", "adsorbate": "EtSH", "adsorbate_name": "ethanethiol", "adsorbate_formula": "C2H6S", "surface": "bare monoclinic ZrO₂(-111)", "series": ["Adsorption of H2S and the thiols, RSH, on bare monoclinic ZrO₂(-111), changing the group R", "Adsorption of ethyl compounds, EtX, on bare monoclinic ZrO₂(-111), changing the head group X", "Adsorption of EtSH on bare oxides, changing the oxide", "Adsorption of EtSH on monoclinic ZrO₂(-111), changing how the surface is ended"], "definition": "The energy of the slab with one adsorbate, less those of the relaxed clean slab and the free adsorbate, so that a negative one means binding. It has no zero-point, thermal or spin–orbit term.", "slab": "The slab was cut from the bulk crystal, with 3 trilayers, of which the lowest is held. Its back is bare and relaxed. Its cell has 72 O and 36 Zr, and one adsorbate on one side, which is 0.75 per nm².", "structures": "A value beyond DFT is from single points on r²SCAN+rVV10's lattice and structures, and not at its own minimum. The structure with the adsorbate is the lowest found in which it stays whole, from poses that learned potentials proposed. Its S is bonded to 1 Zr of the surface. It donates 1 hydrogen bond.", "methods": {"RPA": "Exact exchange and the RPA's correlation on PBEsol's orbitals, with PAW, cutoffs of 570 eV for the orbitals and 200 eV for the response, and the DFT code's own corrections for that cutoff and for the mesh. It takes the whole slab, without spin, in a cell 24 Å high, with the Γ point, and the free adsorbate in a box. rSE adds renormalised single excitations.", "the functionals": "Plane-wave PAW DFT, with a dipole correction and Gaussian smearing of 0.01 eV, extrapolated to none. r²SCAN+rVV10 relaxed the slabs at a cutoff of 570 eV with the Γ point. rev-vdW-DF2, RPBE-D3, HSE06-D3 and ωB97M-V are self-consistent single points on those structures, at 510 eV (570 for ωB97M-V). D3 is the dftd3 library's, with zero damping for RPBE and Becke–Johnson damping for HSE06. The free adsorbate is in a box, at Γ, relaxed from a conformer that the learned potential OrbMol chose. The DFT code's cutoffs are the middle of a smooth edge, and its single points have its search for lower electronic states. The slab's runs have no spin, and that with the adsorbate was tested for a magnetic state."}, "known_errors": {"beyond DFT": "This sort of face and adsorbate is unchecked against measurements. Against 13 measured energies of small molecules on bare TiO₂, RPA+rSE erred by 0.23 eV (29%) on average, nearly all by binding too strongly, which missed our marks; RPA erred by 0.06 eV (8%) on average, which met our marks; r²SCAN+rVV10 erred by 0.14 eV (18%) in the same cases. rSE can overshoot in bonds to a metal with an empty d shell. In 76 adsorptions on covalent faces, mostly weak ones (with a median of 0.4 eV), correcting a cluster to CCSD(T) moved RPA+rSE by 0.03 eV (6%) on average, and the RPA alone lay 0.09 eV (17%) from the result. In tests of convergence alone, a finer mesh or a higher response cutoff moved the RPA by 0.01 eV (1%) on average.", "the functionals": "Against 25 measured energies of small molecules on bare MgO, TiO₂ and ZnO, r²SCAN+rVV10 passed our check. It missed them by 0.12 eV on average (20% of their mean), always binding too strongly, and changes between like cases by 0.08 eV (23%). The other methods' errors in the energies were 9% in rev-vdW-DF2, 17% in RPBE-D3, 24% in HSE06-D3 and 19% in ωB97M-V. None of those adsorbates had S, so this case counts as unchecked. In 76 adsorptions of molecules on silicon and, less often, its oxide and nitride, mostly weak ones, the mean differences from our values corrected to CCSD(T) were 8% (0.05 eV) for r²SCAN+rVV10, 10% for rev-vdW-DF2, 12% for ωB97M-V, 15% for RPBE-D3 and 17% for HSE06-D3. In 70 random cases, two searches that were at least as thorough as this one differed by over 0.05 eV in five (by up to 1.2 eV, or about 50%), and in a sixth only one of them found a minimum with the molecule whole. So a lower structure is missed in a few per cent or more. In 25 cases, 1.3 to 2 times the area moved the energy by 0.02 eV on average (1%), and 0.19 at most. In 27 cases on nine crystalline faces, a slab half as thick again moved it by 0.01 eV on average (1%) and 0.08 at most, but on rutile TiO₂(110) the thickness moved it by up to 0.3 eV (12%)."}, "adsorption_energy_eV": {"RPA+rSE": -1.12, "RPA": -0.9, "r²SCAN+rVV10": -1.1, "rev-vdW-DF2": -0.98, "RPBE-D3": -0.95, "HSE06-D3": -1.2, "ωB97M-V": -1.08}, "agreement": "All the methods agree on the sign.", "parts_of_RPA+rSE_eV": {"without_correlation": 0.28, "RPA_correlation": -1.18, "single_excitations": -0.22}, "structure": {"about": "In Å, from the slab's nearest atom, with z along the outward normal.", "cell_ang": [[11.97, 0.0, 0.0], [-4.981, 11.115, 0.0], [0.0, 0.0, 30.0]], "adsorbate": ["C -0.02 -4.73 2.45", "C 0.21 -3.30 1.99", "S -1.35 -2.45 1.59", "H 0.93 -5.18 2.74", "H -0.68 -4.75 3.32", "H -0.45 -5.34 1.66", "H 0.71 -2.71 2.76", "H 0.86 -3.26 1.10", "H -0.78 -1.31 1.09"], "nearest_atoms_of_the_slab": ["O 0.00 0.00 0.00", "O -2.73 -0.86 -0.53", "O -0.63 -7.34 -0.01", "O -0.84 -4.76 -0.91", "O -0.08 -2.42 -1.30", "Zr 1.07 -4.24 -1.46", "Zr -2.10 -3.00 -1.07", "O 2.94 -4.64 -0.54", "Zr -1.50 0.97 -0.93", "Zr 1.15 -0.76 -1.47", "Zr -2.16 -6.46 -0.91", "O -3.31 -4.59 -0.45", "O 3.00 -0.85 -0.45", "O 2.31 -2.66 -2.16"]}, "run_times": ["the RPA on PBEsol's orbitals, in the DFT code, 2 runs (108 to 117 atoms): 65 to 74 s each on one H200.", "the RPA on PBEsol's orbitals, for the free adsorbate, in the DFT code (9 atoms): 20 s on one H200."]}